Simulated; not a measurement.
{"formula": "Ba2YCu3O7", "space_group": "Pmmm", "property": "shifts of the vibrations at Γ with pressure", "method": {"name": "harmonic modes at Γ, from force constants by displacements in r²SCAN, in cells with 2% less and more volume, with the shape and atoms relaxed, in the same magnetic order", "program": "The DFT code, with our own scripts for the modes and their slopes", "known_error": "In our only test on a metal, Sb, the slope was nearly twice the measured one, while in 14 insulators without moments, half of 62 measured slopes, all under 10 cm⁻¹ per GPa, were met within 0.4."}, "notes": ["A Grüneisen parameter is −d ln ν/d ln V, and a slope is that times the frequency over the bulk modulus, both at zero pressure and 0 K.", "In our tests, two codes' Grüneisen parameters differed by up to 0.15 for lines above 170 cm⁻¹, and mostly by up to 0.4 for those from 90 to 150, and none under 90 was compared. For a line near 90 cm⁻¹ that pressure softens fast, they were −5.9 and −4.4.", "In our tests on 20 non-magnetic metals in r²SCAN, 1.5 times the k-points along each axis changed the highest line's Grüneisen parameter by 3% or less in 18, and by 10 and 14% in the other two.", "The k-points can move a metal's low modes far: in our tests a denser mesh raised one by half in one metal, and made a large imaginary one real in another.", "The remaining notes are on the crystal's structure and ground state.", "Without a U, r²SCAN can turn an insulating oxide or halide with moments into a metal.", "r²SCAN can give a metal moments that are too large, or that the real one lacks, and can choose the wrong order."], "caution": "Some of these results are doubtful; see the notes after them.", "structure": {"cell": {"a": 3.82, "b": 3.868, "c": 11.638}, "sites": [["Ba", "2q", 0, 0, 0.318], ["Y", "1a", 0, 0, 0], ["Cu", "1h", 0.5, 0.5, 0.5], ["Cu", "2t", 0.5, 0.5, 0.1455], ["O", "1d", 0.5, 0, 0.5], ["O", "2r", 0, 0.5, 0.1222], ["O", "2s", 0.5, 0, 0.1223], ["O", "2t", 0.5, 0.5, 0.3411]], "relaxed_in": "r²SCAN", "starting_structure": "a measured one from the Crystallography Open Database"}, "values": {"highest_mode_slope_cm-1_per_GPa": 7.0, "highest_mode_gruneisen_parameter": 1.48, "least_gruneisen_parameter_of_modes_from_50_cm-1": 0.91, "modes": [{"frequency_cm-1": 63, "symmetry": "B2g", "allowed_in": "Raman", "gruneisen_parameter": 2.1, "slope_cm-1_per_GPa": 1.1, "kinetic_energy_and_motion": "Ba 82%"}, {"frequency_cm-1": 77, "symmetry": "B2u", "allowed_in": "infrared", "gruneisen_parameter": 2.1, "slope_cm-1_per_GPa": 1.4, "kinetic_energy_and_motion": "Y 31%, Ba 28%, Cu 25%"}, {"frequency_cm-1": 79, "symmetry": "B3g", "allowed_in": "Raman", "gruneisen_parameter": 1.3, "slope_cm-1_per_GPa": 0.8, "kinetic_energy_and_motion": "Ba 85%"}, {"frequency_cm-1": 79, "symmetry": "B3u", "allowed_in": "infrared", "gruneisen_parameter": 2.4, "slope_cm-1_per_GPa": 1.6, "kinetic_energy_and_motion": "Y 30%, Ba 28%, Cu 25%"}, {"frequency_cm-1": 109, "symmetry": "B1u", "allowed_in": "infrared", "gruneisen_parameter": 6.5, "slope_cm-1_per_GPa": 5.8, "kinetic_energy_and_motion": "Cu 54%, Ba 24%"}, {"frequency_cm-1": 110, "symmetry": "B3u", "allowed_in": "infrared", "gruneisen_parameter": 9.5, "slope_cm-1_per_GPa": 8.6, "kinetic_energy_and_motion": "O 88%"}, {"frequency_cm-1": 118, "symmetry": "Ag", "allowed_in": "Raman", "gruneisen_parameter": 2.6, "slope_cm-1_per_GPa": 2.6, "kinetic_energy_and_motion": "Ba 78%, Cu 21%"}, {"frequency_cm-1": 137, "symmetry": "B3g", "allowed_in": "Raman", "gruneisen_parameter": 1.6, "slope_cm-1_per_GPa": 1.8, "kinetic_energy_and_motion": "Cu 65%, O 22%"}, {"frequency_cm-1": 138, "symmetry": "B2g", "allowed_in": "Raman", "gruneisen_parameter": 1.6, "slope_cm-1_per_GPa": 1.8, "kinetic_energy_and_motion": "Cu 67%, O 22%"}, {"frequency_cm-1": 145, "symmetry": "Ag", "allowed_in": "Raman", "gruneisen_parameter": 2.5, "slope_cm-1_per_GPa": 3.0, "kinetic_energy_and_motion": "Cu 77%, Ba 22%"}, {"frequency_cm-1": 147, "symmetry": "B1u", "allowed_in": "infrared", "gruneisen_parameter": 3.3, "slope_cm-1_per_GPa": 4.0, "kinetic_energy_and_motion": "Cu 36%, Ba 33%, O 31%"}, {"frequency_cm-1": 148, "symmetry": "B3u", "allowed_in": "infrared", "gruneisen_parameter": 2.1, "slope_cm-1_per_GPa": 2.6, "kinetic_energy_and_motion": "Cu 61%, O 20%, Ba 20%"}, {"frequency_cm-1": 155, "symmetry": "B2u", "allowed_in": "infrared", "gruneisen_parameter": 1.6, "slope_cm-1_per_GPa": 2.1, "kinetic_energy_and_motion": "Cu 53%, Ba 28%, O 19%"}, {"frequency_cm-1": 176, "symmetry": "B2u", "allowed_in": "infrared", "gruneisen_parameter": 1.29, "slope_cm-1_per_GPa": 1.9, "kinetic_energy_and_motion": "Y 54%, Cu 36%"}, {"frequency_cm-1": 181, "symmetry": "B3u", "allowed_in": "infrared", "gruneisen_parameter": 1.26, "slope_cm-1_per_GPa": 1.9, "kinetic_energy_and_motion": "Y 54%, Cu 37%"}, {"frequency_cm-1": 188, "symmetry": "B1u", "allowed_in": "infrared", "gruneisen_parameter": 1.21, "slope_cm-1_per_GPa": 1.9, "kinetic_energy_and_motion": "Y 64%, Cu 31%"}, {"frequency_cm-1": 209, "symmetry": "B1u", "allowed_in": "infrared", "gruneisen_parameter": 2.07, "slope_cm-1_per_GPa": 3.6, "kinetic_energy_and_motion": "O 99%"}, {"frequency_cm-1": 216, "symmetry": "B2g", "allowed_in": "Raman", "gruneisen_parameter": 2.07, "slope_cm-1_per_GPa": 3.7, "kinetic_energy_and_motion": "O 93%"}, {"frequency_cm-1": 249, "symmetry": "B1u", "allowed_in": "infrared", "gruneisen_parameter": 2.94, "slope_cm-1_per_GPa": 6.0, "kinetic_energy_and_motion": "O 83%"}, {"frequency_cm-1": 281, "symmetry": "B3u", "allowed_in": "infrared", "gruneisen_parameter": 0.91, "slope_cm-1_per_GPa": 2.1, "kinetic_energy_and_motion": "O 80%, Cu 19%"}, {"frequency_cm-1": 307, "symmetry": "B3g", "allowed_in": "Raman", "gruneisen_parameter": 1.21, "slope_cm-1_per_GPa": 3.1, "kinetic_energy_and_motion": "O 98%"}, {"frequency_cm-1": 320, "symmetry": "B1u", "allowed_in": "infrared", "gruneisen_parameter": 1.33, "slope_cm-1_per_GPa": 3.5, "kinetic_energy_and_motion": "O 81%"}, {"frequency_cm-1": 342, "symmetry": "Ag", "allowed_in": "Raman", "gruneisen_parameter": 1.24, "slope_cm-1_per_GPa": 3.5, "kinetic_energy_and_motion": "O 100%"}, {"frequency_cm-1": 342, "symmetry": "B2u", "allowed_in": "infrared", "gruneisen_parameter": 1.22, "slope_cm-1_per_GPa": 3.5, "kinetic_energy_and_motion": "O 81%, Cu 17%"}, {"frequency_cm-1": 355, "symmetry": "B3u", "allowed_in": "infrared", "gruneisen_parameter": 1.3, "slope_cm-1_per_GPa": 3.8, "kinetic_energy_and_motion": "O 84%"}, {"frequency_cm-1": 362, "symmetry": "B2u", "allowed_in": "infrared", "gruneisen_parameter": 0.95, "slope_cm-1_per_GPa": 2.8, "kinetic_energy_and_motion": "O 77%, Cu 22%"}, {"frequency_cm-1": 365, "symmetry": "B3g", "allowed_in": "Raman", "gruneisen_parameter": 1.22, "slope_cm-1_per_GPa": 3.7, "kinetic_energy_and_motion": "O 85%"}, {"frequency_cm-1": 381, "symmetry": "B2g", "allowed_in": "Raman", "gruneisen_parameter": 1.28, "slope_cm-1_per_GPa": 4.0, "kinetic_energy_and_motion": "O 88%"}, {"frequency_cm-1": 416, "symmetry": "Ag", "allowed_in": "Raman", "gruneisen_parameter": 1.24, "slope_cm-1_per_GPa": 4.3, "kinetic_energy_and_motion": "O 99%"}, {"frequency_cm-1": 471, "symmetry": "B2u", "allowed_in": "infrared", "gruneisen_parameter": 1.93, "slope_cm-1_per_GPa": 7.5, "kinetic_energy_and_motion": "O 92%; stretches Cu–O"}, {"frequency_cm-1": 484, "symmetry": "Ag", "allowed_in": "Raman", "gruneisen_parameter": 1.23, "slope_cm-1_per_GPa": 4.9, "kinetic_energy_and_motion": "O 99%; stretches Cu–O"}, {"frequency_cm-1": 531, "symmetry": "B3g", "allowed_in": "Raman", "gruneisen_parameter": 1.39, "slope_cm-1_per_GPa": 6.1, "kinetic_energy_and_motion": "O 90%; stretches Cu–O"}, {"frequency_cm-1": 538, "symmetry": "B2u", "allowed_in": "infrared", "gruneisen_parameter": 1.35, "slope_cm-1_per_GPa": 6.0, "kinetic_energy_and_motion": "O 90%; stretches Cu–O"}, {"frequency_cm-1": 558, "symmetry": "B1u", "allowed_in": "infrared", "gruneisen_parameter": 1.23, "slope_cm-1_per_GPa": 5.7, "kinetic_energy_and_motion": "O 72%, Cu 28%; stretches Cu–O"}, {"frequency_cm-1": 568, "symmetry": "B2g", "allowed_in": "Raman", "gruneisen_parameter": 1.53, "slope_cm-1_per_GPa": 7.2, "kinetic_energy_and_motion": "O 87%; stretches Cu–O"}, {"frequency_cm-1": 575, "symmetry": "B3u", "allowed_in": "infrared", "gruneisen_parameter": 1.48, "slope_cm-1_per_GPa": 7.0, "kinetic_energy_and_motion": "O 88%; stretches Cu–O"}], "bulk_modulus_GPa": 121, "percent_change_of_axes_for_1_percent_of_volume": {"a": 0.23, "b": 0.2, "c": 0.56}}, "measured": ["Measured: bulk modulus 125 GPa (adiabatic; optimal oxygen content, O7-δ).", "Measured: bulk modulus 70.8 GPa (295 K, bulk YBCO with microcracks).", "Measured: bulk modulus 106 GPa (powder, 0 K, ultrasonic pulse-echo)."], "ground_state": {"method": "r²SCAN", "program": "dft", "energy_above_hull_meV_per_atom": 9, "magnetic_order": "antiferromagnetic"}, "notes_on_the_results": {"notes": ["If it's really a metal, free electrons largely hide the infrared lines.", "A separate calculation of its harmonic spectrum, by frozen waves, found no imaginary mode at its own wavevectors."]}, "run_times": {"this_property": ["r²SCAN relaxation in a fixed cell, 6 runs (26 atoms, 243 k-points, spin-polarised): from 71 s to 2.1 min (both of those: 4 steps) on 16 vCPUs (AMD EPYC), summing to 9.2 min.", "r²SCAN finite-difference Γ-point phonons with their ground state, 3 runs (26 atoms, 243 k-points, spin-polarised): 65 to 77 min each on 16 vCPUs (AMD EPYC), summing to 3.5 h.", "Together these used 58 vCPU-hours."]}}